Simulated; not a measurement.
{"material": "Pbam Ru₅Si₃(010) on R-3m Sb(01-15)", "family": "joints between two conductors", "design": {"substrate": "Sb", "film": "Ru5Si3", "fit": 1}, "method": "One abrupt interface between two stoichiometric slabs in vacuum, at 0 K, with the film strained to the substrate. Indices are on the axes of each space group's standard setting. Each crystal was relaxed beforehand in r²SCAN+rVV10 in VASP. The learned potential PET-MAD ranked its faces and endings, and with D3 chose the arrangement, and but for magnetic metals and some other magnets set the film's thinning and inner displacements and each slab's far face, which DFT holds as they are. r²SCAN+rVV10 in our DFT code (PAW, 480 eV, dipole correction) relaxed up to 6 Å on each side of the interface, and the same atoms of each slab alone, for up to three pairs of endings. The values are those of the pair with the highest work of separation less the cost of its two cuts, which is the potential's less what the bare slabs gain in DFT.", "check_against_measurements": {"summary": "The works were compared with published values for 30 pairs. The 6 pairs of solid elements, whose values rest on estimated surface energies, were 0.27 J/m² off (root mean square), but the 24 of a metal on a carbide, nitride or boride, mostly measured as liquid drops and then raised by 28% (the median by which the solid metals' calculated surface energies exceed their liquids' measured surface tensions), were 1.3 J/m² too high on average, and their differences hardly beat predicting none (1.15 against 1.26 J/m²). The work functions of 41 faces, nearly all of elements, were 0.31 eV off, and 0.11 eV too low on average. Works between other compounds, and the distance, are unchecked. About a fifth of the library was added after this comparison: most of its magnets, ordered alloys and semimetals, every crystal of over 24 atoms, and those with Pr, Nd or a noble gas.", "properties": {"work of separation": {"bar": "missed, with an error in a change of 1.18 J/m², against a bar of 0.45 and 1.44 for predicting no change", "least_change_taken_as_resolved": "1.45 J/m²"}, "contact potential": {"bar": "missed, with an error in a change of 0.41 eV, against a bar of 0.30 and 0.82 for predicting no change", "least_change_taken_as_resolved": "0.45 eV"}}}, "warnings": ["Nothing tests how far the two crystals would react in time, or whether this interface could be grown. Other faces, endings or oxygen contents can give very different values."], "caution": "Some of these results are doubtful; see the notes after them.", "substrate": {"formula": "Sb", "space_group": "R-3m", "lattice_lengths_A": [4.33, 4.33, 11.337], "face": "(01-15)", "cells_in_the_ending": 1, "outer_planes_before_relaxing": "Sb, Sb at 0.7 Å, Sb at 1.9 Å, Sb at 2.6 Å", "bare_work_function_eV": 4.16}, "film": {"formula": "Ru5Si3", "space_group": "Pbam", "lattice_lengths_A": [5.232, 9.775, 4.016], "face": "(010)", "cells_in_the_ending": 1, "outer_planes_before_relaxing": "RuSi, Ru at 1.2 Å, Ru at 1.6 Å, RuSi at 2.6 Å", "on_the_relaxed_bare_face": "each element's outermost atom lies at a depth of 0.0 Å for Ru and 0.0 Å for Si", "note": "The lattice lengths are the unstrained crystal's, and the bare levels the strained film's.", "bare_work_function_eV": 4.81}, "fit": "6 cells of Ru₅Si₃(010) on 4 of Sb(01-15), with [102] along [3-411], in 126.5 Å² and 192 atoms; the film is strained by +3.4% and −3.0% in the plane and +0.1% along its normal", "values": {"work_of_separation_J_per_m2": 1.83, "shortest_distance_across_A": 2.5, "contact_potential_eV": 0.64}, "standard_errors": {}, "definitions": {"work_of_separation_J_per_m2": "The energy to part the interface into two relaxed slabs, with the film still strained.", "shortest_distance_across_A": "The shortest distance between an atom of the substrate and one of the film.", "contact_potential_eV": "The film's work function less the substrate's, on the bare faces that join."}, "search": ["the learned potential PET-MAD, with D3's dispersion, relaxed 48 placings of 3 pairs of endings, and has a work of separation of 1.98 J/m² for this one", "Sb ends, before relaxing and in one cell of its face, in Sb, Sb at 0.7 Å, Sb at 1.9 Å, Sb at 2.6 Å", "Ru₅Si₃ ends, before relaxing and in one cell of its face, in RuSi, Ru at 1.2 Å, Ru at 1.6 Å, RuSi at 2.6 Å"], "other_endings": ["in the same DFT with Ru₅Si₃ ending in RuSi, RuSi at 1.2 Å, Ru at 2.2 Å, Ru at 2.7 Å, which ranks 0.19 J/m² behind: contact potential +0.37 eV and work of separation 1.62 J/m², with a bare work function of 4.53 eV for Ru₅Si₃ and Ru–Sb nearest across (its joined cell's furthest atom, of Sb, moved 1.04 Å)", "in the same DFT with Ru₅Si₃ ending in RuSi, RuSi at 1.3 Å, RuSi at 2.5 Å, which ranks 0.70 J/m² behind: contact potential +0.62 eV and work of separation 1.41 J/m², with a bare work function of 4.78 eV for Ru₅Si₃ and Ru–Sb nearest across (its joined cell's furthest atom, of Sb, moved 1.25 Å; less sure, for a rearranged joined cell)"], "bonding": "shortest distance across 2.50 Å (Ru–Sb, the film's atom first); contacts within 1.17 times their covalent radii and 0.7 Å of both atoms' shortest: Ru–Sb 20.6 per nm² at 2.50–2.94 Å, Si–Sb 1.6 per nm² at 2.58–2.73 Å", "structure": {"cell_A": [[-6.494, 7.303, 0.0], [-10.824, -7.303, 0.0], [0.0, 0.0, 38.4]], "symbols": "Sb Sb Sb Sb Sb Sb Sb Sb Sb Sb Sb Sb Sb Sb Sb Sb Sb Sb Sb Sb Sb Sb Sb Sb Sb Sb Sb Sb Sb Sb Sb Sb Sb Sb Sb Sb Sb Sb Sb Sb Sb Sb Sb Sb Sb Sb Sb Sb Ru Si Ru Si Ru Ru Si Ru Ru Si Ru Si Ru Ru Si Ru Ru Si Ru Si Ru Ru Si Ru Ru Si Ru Si Ru Ru Si Ru Ru Si Ru Si Ru Ru Si Ru Ru Si Ru Si Ru Ru Si Ru Ru Si Ru Si Ru Ru Si Ru Ru Si Ru Si Ru Ru Si Ru Ru Si Ru Si Ru Ru Si Ru Ru Si Ru Si Ru Ru Si Ru Ru Si Ru Si Ru Ru Si Ru Ru Si Ru Si Ru Ru Si Ru Ru Si Ru Si Ru Ru Si Ru Ru Si Ru Si Ru Ru Si Ru Ru Si Ru Si Ru Ru Si Ru Ru Si Ru Si Ru Ru Si Ru Ru Si Ru Si Ru Ru Si Ru Ru Si Ru Si Ru Ru Si Ru", "substrate_atoms": 48, "positions_from_the_learned_potential_A": [[-6.49, -4.03, 6.81], [-10.82, 1.5, 7.52], [-4.33, -0.97, 8.63], [-6.5, -2.75, 9.37], [-10.83, 2.18, 10.39], [-12.99, 0.39, 11.17], [-6.38, -1.87, 12.38], [-10.81, 3.61, 13.25], [-13.07, 1.17, 14.24], [-6.34, -0.34, 14.78], [-4.43, -2.27, 16.65], [-12.56, 2.23, 16.78], [-8.66, 3.28, 6.81], [-6.49, 1.5, 7.52], [-6.5, 6.33, 8.63], [-8.66, 4.56, 9.37], [-6.5, 2.18, 10.39], [-8.67, 0.39, 11.17], [-8.72, 5.45, 12.58], [-6.55, 3.69, 13.28], [-8.64, 1.34, 14.16], [-2.16, -0.1, 15.07], [-7.1, 5.07, 16.6], [-8.36, 1.6, 17.02], [-4.33, 3.28, 6.81], [-2.16, 1.5, 7.52], [-12.99, -0.97, 8.63], [-4.33, 4.56, 9.37], [-2.17, 2.18, 10.39], [-4.34, 0.39, 11.17], [-15.28, -1.72, 12.78], [-13.11, -3.35, 13.76], [-4.29, 1.66, 14.09], [-15.45, -0.2, 15.34], [-13.69, -2.53, 16.76], [-4.26, 1.5, 17.13], [-10.82, -4.03, 6.81], [-8.66, -5.81, 7.52], [-8.66, -0.97, 8.63], [-10.83, -2.75, 9.37], [-8.67, -5.13, 10.39], [-10.83, -6.91, 11.17], [-10.8, -1.87, 12.56], [-8.51, -3.66, 13.25], [-10.86, -5.62, 14.29], [-10.68, -0.52, 15.09], [-8.3, -2.34, 15.87], [-10.31, -4.18, 16.78], [-9.99, -3.92, 31.54], [-9.3, -1.49, 31.59], [-15.06, 0.95, 30.67], [-7.88, -4.05, 30.31], [-9.54, -2.34, 29.39], [-10.28, -4.79, 28.99], [-15.1, 0.87, 28.17], [-7.83, -3.87, 27.87], [-9.33, -1.62, 26.78], [-10.05, -4.06, 26.77], [-8.31, -5.48, 25.71], [-7.55, -2.92, 25.5], [-9.83, -3.3, 24.58], [-10.55, -5.73, 24.12], [-8.24, -5.29, 23.27], [-7.58, -2.98, 22.95], [-10.04, -4.06, 21.93], [-9.31, -1.61, 21.91], [-15.04, 0.92, 20.96], [-7.94, -4.04, 20.58], [-9.58, -2.33, 19.71], [-10.06, -4.89, 19.27], [-15.04, 0.71, 18.57], [-7.91, -3.86, 18.01], [-4.58, -0.27, 31.54], [-3.88, 2.16, 31.59], [-9.65, 4.6, 30.67], [-2.46, -0.4, 30.31], [-4.13, 1.31, 29.39], [-4.86, -1.14, 28.99], [-9.68, 4.52, 28.17], [-2.42, -0.21, 27.87], [-3.91, 2.03, 26.78], [-4.64, -0.41, 26.77], [-2.89, -1.82, 25.71], [-2.14, 0.73, 25.5], [-4.42, 0.35, 24.58], [-5.14, -2.08, 24.12], [-2.81, -1.64, 23.27], [-2.15, 0.65, 22.96], [-4.63, -0.42, 21.94], [-3.87, 2.02, 21.94], [-9.6, 4.64, 20.98], [-2.41, -0.4, 20.55], [-4.03, 1.18, 19.76], [-4.75, -1.25, 19.13], [-9.46, 4.45, 18.69], [-2.42, -0.4, 17.75], [-12.52, 2.17, 31.54], [-5.33, -2.71, 31.59], [-11.09, -0.27, 30.67], [-10.4, 2.04, 30.31], [-5.58, -3.56, 29.39], [-12.8, 1.3, 28.99], [-11.13, -0.35, 28.17], [-10.36, 2.22, 27.87], [-5.36, -2.84, 26.78], [-12.58, 2.02, 26.77], [-10.83, 0.61, 25.71], [-10.07, 3.16, 25.5], [-12.35, 2.78, 24.58], [-13.07, 0.35, 24.12], [-10.81, 0.74, 23.25], [-10.14, 3.02, 23.06], [-12.59, 2.04, 21.89], [-5.39, -2.81, 21.92], [-11.13, -0.2, 20.9], [-10.45, 2.11, 20.6], [-5.71, -3.53, 19.74], [-12.8, 1.26, 19.18], [-11.26, -0.7, 18.58], [-10.44, 2.41, 18.17], [-7.11, 5.82, 31.54], [-10.74, -6.36, 31.59], [-5.68, 3.38, 30.67], [-15.81, -1.61, 30.31], [-0.16, 0.09, 29.39], [-7.39, 4.95, 28.99], [-5.71, 3.3, 28.17], [-15.77, -1.43, 27.87], [-10.77, -6.49, 26.78], [-7.17, 5.67, 26.77], [-5.42, 4.26, 25.71], [-15.49, -0.49, 25.5], [-6.94, 6.44, 24.58], [-7.66, 4.0, 24.12], [-5.38, 4.41, 23.26], [-15.53, -0.62, 23.09], [-7.1, 5.71, 21.9], [-10.81, -6.47, 21.89], [-5.67, 3.4, 20.95], [-15.8, -1.63, 20.33], [-0.2, 0.08, 19.64], [-7.24, 4.93, 19.21], [-5.96, 3.02, 18.67], [-15.75, -1.34, 17.74], [-8.55, 0.95, 31.54], [-7.85, 3.38, 31.59], [-7.12, -1.48, 30.67], [-6.43, 0.82, 30.31], [-8.1, 2.53, 29.39], [-8.83, 0.08, 28.99], [-7.16, -1.56, 28.17], [-6.39, 1.0, 27.87], [-7.88, 3.25, 26.78], [-8.61, 0.8, 26.77], [-6.86, -0.61, 25.71], [-6.11, 1.95, 25.5], [-8.39, 1.57, 24.58], [-9.11, -0.87, 24.12], [-6.83, -0.5, 23.24], [-6.15, 1.8, 23.07], [-8.67, 0.82, 21.88], [-7.9, 3.2, 21.97], [-7.08, -1.23, 20.76], [-6.36, 1.01, 20.78], [-8.12, 2.5, 19.75], [-9.04, 0.12, 19.14], [-7.24, -1.68, 18.52], [-6.44, 0.64, 18.42], [-13.96, -2.7, 31.54], [-13.26, -0.27, 31.59], [-12.54, -5.14, 30.67], [-11.85, -2.83, 30.31], [-13.51, -1.13, 29.39], [-3.42, 3.73, 28.99], [-12.57, -5.22, 28.17], [-11.8, -2.65, 27.87], [-13.3, -0.4, 26.78], [-14.02, -2.85, 26.77], [-12.28, -4.26, 25.71], [-11.52, -1.7, 25.5], [-13.8, -2.08, 24.58], [-3.69, 2.79, 24.12], [-12.25, -4.13, 23.23], [-11.55, -1.83, 23.05], [-14.06, -2.83, 21.87], [-13.32, -0.48, 21.92], [-12.47, -4.92, 20.75], [-11.81, -2.64, 20.79], [-13.53, -1.2, 19.63], [-3.69, 3.67, 19.03], [-1.66, 1.75, 18.52], [-11.94, -3.16, 18.46]], "relaxed_positions_A": [[-6.49, -4.03, 6.81], [-10.82, 1.5, 7.52], [-4.33, -0.97, 8.63], [-6.5, -2.75, 9.37], [-10.83, 2.18, 10.39], [-12.99, 0.39, 11.17], [-6.39, -1.84, 12.41], [-10.81, 3.63, 13.21], [-13.03, 1.19, 14.24], [-6.39, -0.29, 14.89], [-4.5, -2.28, 16.73], [-12.51, 2.14, 16.84], [-8.66, 3.28, 6.81], [-6.49, 1.5, 7.52], [-6.5, 6.33, 8.63], [-8.66, 4.56, 9.37], [-6.5, 2.18, 10.39], [-8.67, 0.39, 11.17], [-8.7, 5.43, 12.5], [-6.55, 3.65, 13.22], [-8.68, 1.33, 14.14], [-2.2, -0.13, 15.04], [-7.06, 5.13, 16.6], [-8.47, 1.56, 17.04], [-4.33, 3.28, 6.81], [-2.16, 1.5, 7.52], [-12.99, -0.97, 8.63], [-4.33, 4.56, 9.37], [-2.17, 2.18, 10.39], [-4.34, 0.39, 11.17], [-15.28, -1.73, 12.74], [-13.1, -3.39, 13.65], [-4.33, 1.61, 14.03], [-15.42, -0.21, 15.29], [-13.7, -2.6, 16.72], [-4.29, 1.5, 17.11], [-10.82, -4.03, 6.81], [-8.66, -5.81, 7.52], [-8.66, -0.97, 8.63], [-10.83, -2.75, 9.37], [-8.67, -5.13, 10.39], [-10.83, -6.91, 11.17], [-10.81, -1.86, 12.56], [-8.52, -3.68, 13.22], [-10.88, -5.64, 14.3], [-10.71, -0.56, 15.12], [-8.29, -2.42, 15.85], [-10.34, -4.19, 16.78], [-10.0, -3.91, 31.58], [-9.3, -1.48, 31.62], [-15.07, 0.96, 30.7], [-7.88, -4.04, 30.35], [-9.55, -2.33, 29.43], [-10.28, -4.78, 29.02], [-15.1, 0.88, 28.2], [-7.84, -3.85, 27.9], [-9.33, -1.61, 26.82], [-10.06, -4.05, 26.81], [-8.31, -5.47, 25.75], [-7.55, -2.91, 25.54], [-9.83, -3.29, 24.62], [-10.55, -5.72, 24.16], [-8.24, -5.29, 23.31], [-7.58, -2.98, 22.99], [-10.04, -4.06, 21.95], [-9.31, -1.63, 21.94], [-15.04, 0.94, 20.97], [-7.95, -4.03, 20.6], [-9.58, -2.34, 19.72], [-10.04, -4.91, 19.28], [-14.96, 0.73, 18.58], [-7.92, -3.9, 17.98], [-4.59, -0.26, 31.58], [-3.89, 2.17, 31.62], [-9.65, 4.61, 30.7], [-2.47, -0.39, 30.35], [-4.14, 1.32, 29.43], [-4.87, -1.13, 29.02], [-9.69, 4.53, 28.2], [-2.43, -0.2, 27.9], [-3.92, 2.04, 26.82], [-4.65, -0.4, 26.81], [-2.9, -1.81, 25.75], [-2.14, 0.74, 25.54], [-4.42, 0.36, 24.62], [-5.14, -2.07, 24.16], [-2.83, -1.65, 23.29], [-2.16, 0.66, 23.02], [-4.63, -0.4, 21.98], [-3.86, 2.03, 21.95], [-9.62, 4.64, 20.95], [-2.42, -0.36, 20.65], [-4.07, 1.19, 19.75], [-4.81, -1.23, 19.14], [-9.33, 4.6, 18.65], [-2.48, -0.4, 17.7], [-12.52, 2.18, 31.58], [-5.33, -2.7, 31.62], [-11.1, -0.26, 30.7], [-10.41, 2.05, 30.35], [-5.58, -3.55, 29.43], [-12.81, 1.31, 29.02], [-11.13, -0.34, 28.2], [-10.36, 2.23, 27.9], [-5.36, -2.83, 26.82], [-12.58, 2.03, 26.81], [-10.84, 0.62, 25.75], [-10.08, 3.17, 25.54], [-12.36, 2.79, 24.62], [-13.08, 0.36, 24.16], [-10.81, 0.77, 23.29], [-10.14, 3.06, 23.07], [-12.58, 2.04, 21.9], [-5.39, -2.78, 21.93], [-11.14, -0.23, 20.95], [-10.46, 2.1, 20.63], [-5.77, -3.49, 19.73], [-12.71, 1.22, 19.23], [-11.29, -0.76, 18.61], [-10.41, 2.6, 18.24], [-7.11, 5.83, 31.58], [-10.74, -6.35, 31.62], [-5.69, 3.39, 30.7], [-15.82, -1.6, 30.35], [-0.17, 0.1, 29.43], [-7.39, 4.96, 29.02], [-5.72, 3.31, 28.2], [-15.78, -1.42, 27.9], [-10.78, -6.48, 26.82], [-7.17, 5.68, 26.81], [-5.43, 4.27, 25.75], [-15.49, -0.48, 25.54], [-6.95, 6.45, 24.62], [-7.67, 4.01, 24.16], [-5.38, 4.43, 23.3], [-15.54, -0.6, 23.1], [-7.14, 5.7, 21.92], [-10.83, -6.47, 21.91], [-5.66, 3.43, 20.98], [-15.79, -1.61, 20.4], [-0.19, 0.1, 19.66], [-7.12, 4.94, 19.18], [-5.97, 2.95, 18.7], [-15.67, -1.28, 17.71], [-8.56, 0.96, 31.58], [-7.86, 3.39, 31.62], [-7.13, -1.47, 30.7], [-6.44, 0.83, 30.35], [-8.11, 2.54, 29.43], [-8.84, 0.09, 29.02], [-7.16, -1.55, 28.2], [-6.39, 1.01, 27.9], [-7.89, 3.26, 26.82], [-8.62, 0.82, 26.81], [-6.87, -0.6, 25.75], [-6.11, 1.96, 25.54], [-8.39, 1.58, 24.62], [-9.11, -0.86, 24.16], [-6.83, -0.46, 23.29], [-6.14, 1.84, 23.09], [-8.68, 0.84, 21.92], [-7.91, 3.23, 21.99], [-7.11, -1.2, 20.84], [-6.36, 1.02, 20.8], [-8.1, 2.52, 19.76], [-9.11, 0.15, 19.17], [-7.34, -1.72, 18.6], [-6.48, 0.62, 18.4], [-13.97, -2.69, 31.58], [-13.27, -0.26, 31.62], [-12.54, -5.13, 30.7], [-11.85, -2.82, 30.35], [-13.52, -1.12, 29.43], [-3.43, 3.74, 29.02], [-12.58, -5.21, 28.2], [-11.81, -2.64, 27.9], [-13.3, -0.39, 26.82], [-14.03, -2.84, 26.81], [-12.28, -4.25, 25.75], [-11.52, -1.69, 25.54], [-13.8, -2.07, 24.62], [-3.7, 2.8, 24.16], [-12.25, -4.12, 23.28], [-11.55, -1.81, 23.09], [-14.04, -2.83, 21.94], [-13.34, -0.46, 21.96], [-12.5, -4.94, 20.79], [-11.81, -2.65, 20.82], [-13.54, -1.23, 19.68], [-3.73, 3.68, 18.99], [-1.7, 1.72, 18.56], [-11.96, -3.19, 18.48]], "largest_force_eV_per_A": 0.065}, "notes_on_the_results": {"warnings": ["Sb has few states at its Fermi level, which its faces, strain or doping can therefore move, and it's calculated without spin–orbit coupling.", "The joined cell has rearranged, moving an atom of Sb in Sb by 1.2 Å, and another search could end elsewhere."]}, "run_times": ["structure search with the learned potential PET-MAD and D3 (192 atoms): 656 s on 16 vCPUs (Intel Xeon).", "r²SCAN+rVV10 relaxation of a slab in our DFT code, 7 runs (48 to 192 atoms): 47 to 2,065 s each on 16 vCPUs (AMD EPYC).", "r²SCAN+rVV10 single point of a slab in our DFT code, 6 runs (144 to 192 atoms): 195 to 576 s each on 60 vCPUs (Intel Xeon).", "r²SCAN+rVV10 single point of a slab in our DFT code (48 atoms): 112 s on 16 vCPUs (AMD EPYC)."]}